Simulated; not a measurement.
{"formula": "C14H12CoN4O2", "space_group": "C2/c", "property": "band gap", "method": {"name": "HSE06, without phonons or spin–orbit coupling", "program": "dft", "known_error": "In our tests on 44 magnetic insulators of 3d metals, HSE06 missed the measured gap, mostly an edge of absorption, by 0.7 eV on average, and was usually too wide."}, "notes": ["The least direct gap is taken within one spin.", "Excitations within a partly filled d shell can absorb light far below this gap.", "Coordinates of k are in the reciprocal axes of the conventional cell.", "The remaining notes are on the crystal's structure and ground state.", "r²SCAN+rVV10 can choose the wrong magnetic order, or give one to a crystal that really has none."], "caution": "The crystal's structure or ground state is in some doubt; see the notes after the results.", "values": {"band_gap_eV": 4.01, "gap_type": "indirect", "valence_top_at": "Γ", "conduction_bottom_at": "zone-boundary point k = (0.5, 0.5, −0.5)", "least_direct_gap_eV": 4.05, "least_direct_gap_at": "Γ"}, "structure": {"cell": {"a": 16.674, "b": 4.362, "c": 18.502, "beta": 96.24}, "sites": [["Co", "4e", 0, 0.0458, 0.25], ["C", "8f", 0.0451, 0.3497, 0.3896], ["C", "8f", 0.0894, 0.4729, 0.9414], ["C", "8f", 0.1134, 0.2887, 0.6554], ["C", "8f", 0.1442, 0.3861, 0.3124], ["C", "8f", 0.1638, 0.355, 0.9274], ["C", "8f", 0.1915, 0.433, 0.8613], ["C", "8f", 0.2134, 0.1603, 0.9818], ["O", "8f", 0.152, 0.4407, 0.6178], ["N", "8f", 0.0713, 0.2824, 0.3253], ["N", "8f", 0.0757, 0.1385, 0.6931], ["H", "8f", -0.0134, 0.2567, 0.3981], ["H", "8f", 0.0666, 0.4263, 0.9929], ["H", "8f", 0.1639, 0.3197, 0.2607], ["H", "8f", 0.1766, 0.0807, 0.0235], ["H", "8f", 0.2354, -0.0393, 0.9544], ["H", "8f", 0.2495, 0.3504, 0.8481]], "relaxed_in": "r²SCAN+rVV10", "starting_structure": "a measured one from the Crystallography Open Database"}, "ground_state": {"method": "r²SCAN+rVV10", "program": "dft", "energy_above_hull_meV_per_atom": 192, "band_gap_eV": 1.86, "magnetic_order": "ferromagnetic", "kind_of_order_is_decided_in_this_method": false}, "notes_on_the_results": {"notes": ["Both edges belong to the minority spin.", "The remaining notes are on the crystal's structure and ground state.", "Its volume ends 9% smaller and its cell's b ends 10% shorter than in the measured structure from which it began. The calculation leaves out thermal and zero-point expansion.", "The magnetic order is undecided, since the lowest states are too close to rank with confidence.", "The gap depends on the order: in r²SCAN+rVV10 and on the same k-points, another state, with opposed spins and no net moment, has a gap that is 0.13 eV wider."]}, "run_times": {"this_property": ["HSE06 single point with band energies (66 atoms, 15 k-points, bands at 6 k-points, spin-polarised): 63 s on 32 vCPUs (AMD EPYC)."]}}